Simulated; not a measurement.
{"subject": "β-Ga₂O₃ with In on 8.33% of the Ga sites (3.2×10²¹ cm⁻³)", "series": ["Dopants on 8.33% of the Ga sites of β-Ga₂O₃ (3.2×10²¹ cm⁻³)", "In on Ga in β-Ga₂O₃"], "host": {"name": "β-Ga₂O₃", "space_group": "C2/m", "conventional_vectors_ang": {"a": [12.256, 0.0, 0.005], "b": [0.0, 3.04, 0.0], "c": [-1.389, 0.0, 5.641]}, "about": "Its lattice was relaxed beforehand in our DFT code, with r²SCAN.", "conduction_edge_at": "Γ", "valence_edge_at": "a point 0.70 Å⁻¹ from Γ"}, "cell": {"about": "One neutral dopant in a periodic cell with the undoped lattice, so the dopants form an ordered array, all of them substitutional, with no pairs, clusters or compensating defects. It doesn't show whether so much can be dissolved, or how much of it would be active in a real sample. In particular, one neutral dopant can't form a negative DX centre by taking another's electron.", "formula": "Ga11O18In", "nearest_dopants_apart_ang": 5.8, "vectors_ang": [[-1.389, 0.0, 5.641], [6.128, 4.56, 0.002], [-6.128, 4.56, -0.002]]}, "structure": {"method": "r²SCAN in VASP 6.6.1 (our patched build), on a k-mesh of 4×4×4, shifted off Γ, with our own optimiser. PBEsol first relaxed 12 starts with no symmetry in a cell of 60 atoms: the dopant on each of the 2 distinct sites, and on the best one or two, with its neighbours moved out or in, with a bond broken in either of two ways, and shaken. r²SCAN then relaxed the lowest few there, each with the symmetry that it nearly had, and the best once more with no symmetry and a bond stretched. The lowest, and up to three others that might be lower at this concentration, were then relaxed in this cell. A form with less symmetry is taken only if it's lower by about 0.03 eV. In r²SCAN, a dopant whose valence differs from the replaced atom's began with a moment, and unless one is given lost it, or was lower without it. A hybrid's own relaxation, which wasn't run, might trap a carrier that this leaves free.", "site": "Ga 4i, beside 6 O", "point_group": "m", "keeps_the_site's_symmetry": true, "dopant's_move_ang": 0.06, "bonds_ang": ["O 2.062", "O 2.086", "O 2.086", "O 2.148", "O 2.185", "O 2.185"], "the_replaced_atom's_bonds_ang": ["O 1.938", "O 1.945", "O 1.945", "O 2.012", "O 2.073", "O 2.073"], "atoms_near_the_dopant_ang": ["In 0.000 0.000 0.000", "O 2.042 0.000 0.286", "O -0.468 1.668 1.163", "O -0.468 -1.668 1.163", "O -1.989 0.000 -0.811", "O 0.153 1.601 -1.479", "O 0.153 -1.601 -1.479"]}, "lattice_strain": {"method": "r²SCAN in VASP 6.6.1 (our patched build): the doped cell's stress, less the undoped cell's and corrected for the plane waves' cutoff and the forces left on its atoms, over the host's stiffness. This is the strain that would free the cell, to first order, averaged over the dopant's orientations. It includes the free carriers' own effect. The bands below are at the undoped lattice, and the gap's further change is the undoped host's under this strain, in r²SCAN.", "known_error": "Against measured lattices, for 17 dopants in Si, Ge, diamond, GaAs, GaSb and two oxides, the median error in the strain over the dopants' density was 0.25 Å³, or 9%, with every sign right, which passed our check. In those oxides, Nb's in SrTiO₃ was 1% too large, and Sn's in In₂O₃ 37% too small. It has no layered host.", "mean_linear_strain_percent": 0.89, "by_axis_percent": {"along a": 0.919, "along b": 1.135, "normal to a and b": 0.615}, "linear_strain_over_the_dopants'_density_ang3": 2.81, "gap's_further_change_eV": -0.21}, "bands": {"method": "Each method is a self-consistent run in VASP 6.6.1 (our patched build) on the structure above, with a Gaussian smearing of 0.08 eV and no spin–orbit coupling. Our own script unfolds its orbitals by projecting them on the host's Bloch states. A doped cell's band edge is where most of the weight of the host's edge state has gone, so the dopant's own states may lie in the gap beyond it. Where the dopant splits degenerate states, an edge or valley is the mean of those that fold onto one k-point of the cell. Changes are from the same cell with no dopant, and an edge's own shift is against the mean potential at the cores of the host's atoms beyond the dopant's neighbours. A share on an atom is that of the weight within all the atoms' spheres. Carriers count as free where over half of their orbital (or 35%, if that gives a whole number of them) lies on the host's few states nearest the edge, or nearly all on its nearest dozen, and the edge itself holds some. Two filled orbitals that share one such state evenly count as one. The plane waves reach 430 eV, with the PAW files Ga_d_GW, In_d_GW and O_GW. The array folds host states near the conduction edge onto each other, and the dopant's self-consistent potential mixes them. The scattering potential is the root-mean-square matrix element between those that first become nearly level, about 1.74 eV from the edge and 0.87 Å⁻¹ apart, times the cell's volume. Where a second band is nearly level at the same wavevector, the mean includes the element with it too, which may be zero by symmetry. In the Born approximation the rate of scattering between them goes as its square. It isn't a mobility, and says nothing of scattering between other states. It's left out where the dopant mixes them strongly with further levels.", "known_error": "For 11 isovalent dopants in tetrahedral hosts and In₂O₃, HSE06's change of gap, with the lattice free, always had the measured sign, and a median error of 0.02 eV, or 18% (15 to 34% in the meta-GGAs). It missed our check on the differences between one host's dopants. In our tests on F in ZnO and Al in Si, a cutoff of 620 eV with finer grids moved the meta-GGAs' change of gap, Fermi level and mass by at most 1%. For Al in 54 atoms of Si, a finer k-mesh moved HSE06's by 3%, 1% and under 1%. The array's shape matters. For 147 dopants in two shapes of cell, scaled to one concentration, r²SCAN's change of gap differed by a median of 0.012 eV (28% of it), and for one in ten by over 0.04 eV, or more than its own size. ", "HSE06, a screened hybrid": {"k_mesh": "3×3×3, through Γ", "spin": "It was run without spin.", "outcome": "It gives no free carriers.", "undoped_gap_eV": 4.151, "gap_change_eV": 0.044, "conduction_edge": {"shift_eV": 0.011, "weight_kept_percent": 99, "on_the_dopant_percent": 6.4}, "valence_edge": {"shift_eV": -0.032, "weight_kept_percent": 94, "on_the_dopant_percent": 0.8}, "gap_between_the_cell's_filled_and_empty_bands_at_the_k_points_run_eV": 4.195, "conduction_band_at_the_level_that_one_electron_for_each_dopant_would_reach": {"slope_over_the_undoped_band's": 1.0, "with_only_the_seven_nearest_put_down_to_the_array": 1.0, "with_the_array's_own_slowing": 0.99, "weight_kept_percent": 98, "on_the_dopant_percent": 6.2, "mostly_in_its_shell": "s", "on_the_replaced_atom_when_undoped_percent": 4.1}, "scattering_potential_for_electrons_eV_ang3": 19.0}, "r²SCAN, a meta-GGA": {"k_mesh": "6×6×6, shifted off Γ", "spin": "It was run without spin.", "outcome": "It gives no free carriers.", "undoped_gap_eV": 2.965, "gap_change_eV": 0.055, "conduction_edge": {"shift_eV": 0.02, "weight_kept_percent": 99, "on_the_dopant_percent": 7.2}, "valence_edge": {"shift_eV": -0.035, "weight_kept_percent": 94, "on_the_dopant_percent": 0.7}, "gap_between_the_cell's_filled_and_empty_bands_at_the_k_points_run_eV": 3.019, "conduction_band_at_the_level_that_one_electron_for_each_dopant_would_reach": {"slope_over_the_undoped_band's": 1.0, "with_only_the_seven_nearest_put_down_to_the_array": 1.0, "with_the_array's_own_slowing": 1.0, "weight_kept_percent": 98, "on_the_dopant_percent": 6.5, "mostly_in_its_shell": "s", "on_the_replaced_atom_when_undoped_percent": 4.0}, "scattering_potential_for_electrons_eV_ang3": 17.0}, "TASK, a meta-GGA made for band gaps": {"k_mesh": "6×6×6, shifted off Γ", "spin": "It was run without spin.", "outcome": "It gives no free carriers.", "undoped_gap_eV": 4.06, "gap_change_eV": 0.045, "conduction_edge": {"shift_eV": 0.01, "weight_kept_percent": 99, "on_the_dopant_percent": 5.7}, "valence_edge": {"shift_eV": -0.036, "weight_kept_percent": 94, "on_the_dopant_percent": 0.8}, "gap_between_the_cell's_filled_and_empty_bands_at_the_k_points_run_eV": 4.105, "conduction_band_at_the_level_that_one_electron_for_each_dopant_would_reach": {"slope_over_the_undoped_band's": 1.0, "with_only_the_seven_nearest_put_down_to_the_array": 1.0, "with_the_array's_own_slowing": 1.0, "weight_kept_percent": 98, "on_the_dopant_percent": 5.5, "mostly_in_its_shell": "s", "on_the_replaced_atom_when_undoped_percent": 4.1}, "scattering_potential_for_electrons_eV_ang3": 19.0}, "LAK, a meta-GGA made for gaps and bonding": {"k_mesh": "6×6×6, shifted off Γ", "spin": "It was run without spin.", "outcome": "It gives no free carriers.", "undoped_gap_eV": 3.246, "gap_change_eV": 0.062, "conduction_edge": {"shift_eV": 0.026, "weight_kept_percent": 99, "on_the_dopant_percent": 6.9}, "valence_edge": {"shift_eV": -0.037, "weight_kept_percent": 94, "on_the_dopant_percent": 0.7}, "gap_between_the_cell's_filled_and_empty_bands_at_the_k_points_run_eV": 3.308, "conduction_band_at_the_level_that_one_electron_for_each_dopant_would_reach": {"slope_over_the_undoped_band's": 1.0, "with_only_the_seven_nearest_put_down_to_the_array": 1.0, "with_the_array's_own_slowing": 1.0, "weight_kept_percent": 98, "on_the_dopant_percent": 6.2, "mostly_in_its_shell": "s", "on_the_replaced_atom_when_undoped_percent": 4.0}, "scattering_potential_for_electrons_eV_ang3": 17.0}, "agreement": "The methods agree on the number of free carriers. At the undoped lattice the gap widens in HSE06, r²SCAN, TASK and LAK."}, "run_times": ["PBEsol relaxation of a doped cell in VASP, 12 runs (60 atoms): 200 to 952 s each on 8 vCPUs (AMD EPYC, Intel Xeon).", "r²SCAN relaxation of a doped cell in VASP, 3 runs (60 atoms): 1,214 to 2,315 s each on 32 vCPUs (AMD EPYC).", "r²SCAN relaxation of a doped cell in VASP (30 atoms): 1,416 s on 16 vCPUs (AMD EPYC).", "r²SCAN stress of the doped cell in VASP (30 atoms): 1,335 s on 16 vCPUs (AMD EPYC).", "r²SCAN stress of the undoped cell in VASP (30 atoms): 1,010 s on 16 vCPUs (AMD EPYC).", "r²SCAN bands of the doped cell in VASP (30 atoms): 1,526 s on 16 vCPUs (AMD EPYC).", "r²SCAN bands of the undoped cell in VASP (30 atoms): 907 s on 16 vCPUs (AMD EPYC).", "TASK bands of the doped cell in VASP (30 atoms): 1,645 s on 16 vCPUs (AMD EPYC).", "TASK bands of the undoped cell in VASP (30 atoms): 1,101 s on 16 vCPUs (AMD EPYC).", "LAK bands of the doped cell in VASP (30 atoms): 753 s on 16 vCPUs (AMD EPYC).", "LAK bands of the undoped cell in VASP (30 atoms): 1,104 s on 16 vCPUs (AMD EPYC).", "HSE06 bands of the doped cell in VASP (30 atoms): 4,315 s on 32 vCPUs (AMD EPYC).", "HSE06 bands of the undoped cell in VASP (30 atoms): 2,550 s on 32 vCPUs (AMD EPYC)."]}